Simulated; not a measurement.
{"formula": "MnAgZn2", "space_group": "P4/mmm", "property": "Bader charges", "method": {"name": "r²SCAN, with Bader's analysis of the density", "program": "our DFT code", "known_error": "In our tests on over 100 crystals, our DFT code's and VASP's mean charges of an element differed by 0.01 e in the median, and by about 0.3 e at most, in perchlorates, where our DFT code's match a calculation with all the electrons."}, "notes": ["A Bader charge is not an oxidation state: in a salt it's usually smaller, and in an alloy it also counts how the atoms share the space.", "Our own script averages the atoms' charges, and gives any maximum of the density on a bond between two like atoms of a non-metal or metalloid to those atoms.", "Electrons between the atoms, as in an electride, count as an atom's unless the density has a maximum there.", "The remaining notes are on the crystal's structure and ground state.", "r²SCAN can give a metal moments that are too large, or that the real one lacks, and can choose the wrong order."], "values": {"mean_charges_e": {"Mn": 0.41, "Ag": -0.25, "Zn": -0.08}, "mean_basin_volumes_Å3": {"Mn": 13.5, "Ag": 17.4, "Zn": 14.5}}, "structure": {"cell": {"a": 2.85, "c": 7.378}, "sites": [["Mn", "1a", 0, 0, 0], ["Ag", "1b", 0, 0, 0.5], ["Zn", "2h", 0.5, 0.5, 0.2428]], "relaxed_in": "r²SCAN", "starting_structure": "a calculated one from the Alexandria database"}, "ground_state": {"method": "r²SCAN", "program": "our DFT code", "energy_above_hull_meV_per_atom": 25, "magnetic_order": "antiferromagnetic"}, "run_times": {"this_property": ["Our DFT code, r²SCAN single point with Bader charges (8 atoms, 2,312 k-points, spin-polarised): 50 s on 16 vCPUs (Intel Xeon)."]}}